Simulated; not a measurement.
{"formula": "HfRuGa2", "space_group": "P2_1/m", "property": "electric field gradients and quadrupole couplings", "method": {"name": "r²SCAN", "program": "dft", "known_error": "In our tests on 74 crystals, 83 quadrupole couplings of various elements lay typically 10% from the measured ones, and within 25% four times in five, though small ones can be far off."}, "notes": ["The gradients are for atoms at rest. Vzz is the tensor's principal value of largest size. A coupling is the size of eQVzz/h, for the isotope's tabulated quadrupole moment Q (Stone, IAEA, INDC(NDS)-0833, 2021).", "Spin–orbit coupling is left out, which can move the gradients at and beside Hf. In our tests it moved some heavy elements' by next to nothing, and Bi's in Bi₂Se₃ by over half."], "caution": "Some of these results are doubtful; see the notes after them.", "structure": {"cell": {"a": 4.334, "b": 6.077, "c": 5.223, "beta": 109.49}, "sites": [["Hf", "2e", 0.0618, 0.25, 0.1556], ["Ru", "2e", 0.859, 0.25, 0.6051], ["Ga", "4f", 0.4097, 0.0459, 0.7398]], "relaxed_in": "r²SCAN", "starting_structure": "a calculated one from the Alexandria database"}, "values": {"sites": {"Hf": {"Vzz_1e21_V_per_m2": 18.2, "asymmetry": 0.98, "isotope": "177Hf", "quadrupole_coupling_size_MHz": 1480, "highest_NQR_line_MHz": 284}, "Ru": {"Vzz_1e21_V_per_m2": 5.8, "asymmetry": 0.21, "isotope": "101Ru", "quadrupole_coupling_size_MHz": 64.5, "highest_NQR_line_MHz": 19.2}, "Ga": {"Vzz_1e21_V_per_m2": 5.41, "asymmetry": 0.76, "Vzz_axis": "at 81° to its shortest bond (to Ga)", "isotope": "69Ga", "quadrupole_coupling_size_MHz": 22.4, "highest_NQR_line_MHz": 12.2}}}, "ground_state": {"method": "r²SCAN", "program": "dft", "energy_above_hull_meV_per_atom": 82, "magnetic_order": "none"}, "notes_on_the_results": {"notes": ["By Löwdin's projections, Ga's p orbital along the axis of Vzz holds 0.72 electrons, and the two across it 0.82 each on average. These counts move charge from anions to cations, so they compare only between sites with like neighbours, and to about 0.03 electron. In our tests an imbalance of under 0.2 electron followed the gradient poorly.", "At Hf and Ru, a coarser mesh of k-points may change the gradient by up to a quarter, or by 0.04 × 10²¹ V/m² where it is small.", "Where the asymmetry is near 1, Vzz's sign and axis say little."]}, "run_times": {"this_property": ["r²SCAN single point with electric field gradients, 2 runs (8 atoms): 26 s (1,512 k-points) and 38 s (3,120 k-points) on 16 vCPUs (AMD EPYC).", "r²SCAN single point (8 atoms, 640 k-points): 22 s on 16 vCPUs (AMD EPYC).", "Together these used 23 vCPU-minutes."]}}